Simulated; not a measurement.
{"formula": "Mg2Ga", "space_group": "Cmcm", "property": "relaxed structure and formation energy", "method": {"name": "r²SCAN", "program": "dft", "known_error": "On alloys and other crystals with few anions or none in our tests, it missed measured formation enthalpies by 0.05 eV per atom and volumes by 1.5% on average. Its competing phases and elements may have used any of our builds. Put on one zero, their energies agreed within 0.13 meV per atom in nine of ten, but about one magnetic run in fifty ended in another state."}, "notes": ["A learned potential took the relaxation's first steps, and DFT finished it. No distortion of lower symmetry was looked for, except any that an order of spins or orbitals brings, so the crystal may be unstable against one.", "The hull is built from a list of measured and predicted phases of these elements, in the same method. Most of those were relaxed by a learned potential and then loosely by DFT, which in a few left the potential's cell as it was.", "The states at the Fermi level are averaged over about 0.1 eV.", "A label such as Mg1 counts that element's sites, in the structure's order.", "The formation energy is relative to hcp Mg and α-Ga.", "The relaxed crystal is itself among the listed phases, one from the Materials Project."], "values": {"formation_energy_eV_per_atom": -0.079, "energy_above_hull_meV_per_atom": 74, "cohesive_energy_eV_per_atom": 2.17, "band_gap_eV": 0.0, "states_at_fermi_level_per_eV_per_atom": 0.34, "unenhanced_sommerfeld_coefficient_mJ_per_K2_per_mol_of_atoms": 0.8, "density_g_per_cm3": 3.33, "volume_Å3_per_atom": 19.68, "magnetic_order": "none", "dimensions_of_bonding": 3, "is_polar": false, "nearest_neighbours_Å": {"Mg–Ga": 2.87}, "neighbours": {"Mg1": "6 Ga at 3.00 Å and 6 Mg (2 at 3.01, 2 at 3.05 and 2 at 3.34 Å) [anticuboctahedron]", "Mg2": "4 Ga (2 at 2.87 and 2 at 3.04 Å) and 8 Mg (4 at 2.96, 2 at 3.05 and 2 at 3.34 Å) [anticuboctahedron]", "Ga": "10 Mg (2 at 2.87, 6 at 3.00 and 2 at 3.04 Å) and 2 Ga at 3.34 Å [anticuboctahedron]"}, "lowest_mixture_of_other_formulas": [{"formula": "Mg5Ga2", "space_group": "Ibam", "share_of_atoms": 0.778, "formation_energy_eV_per_atom": -0.142, "structure_is_from": "the Materials Project"}, {"formula": "MgGa", "space_group": "Cmcm", "share_of_atoms": 0.222, "formation_energy_eV_per_atom": -0.173, "structure_is_by_analogy": true}], "energy_above_that_mixture_meV_per_atom": 69}, "measured": ["Measured on Mg2Ga (P-62c): density 3.25 g/cm³ (single crystal, X-ray density).", "Measured on Mg2Ga (P-62c): formation enthalpy -27.2 kJ/mol (derived from measured fusion and liquid mixing enthalpies, fusion and mixing calorimetry).", "Measured on Mg2Ga (P-62c): formation enthalpy -0.0941 eV/atom (derived from measured fusion and liquid mixing enthalpies, fusion and mixing calorimetry).", "Measured on Mg2Ga (P-62c): volume 20.15 Å³/atom (diffraction)."], "structure": {"cell": {"a": 3.338, "b": 14.755, "c": 4.796}, "sites": [["Mg", "4c", 0, 0.0614, 0.25], ["Mg", "4c", 0, 0.7341, 0.25], ["Ga", "4c", 0, 0.3921, 0.25]], "relaxed_in": "r²SCAN", "before_relaxation": {"source": "a calculated one from the Alexandria database", "space_group": "Cmcm", "cell": {"a": 3.269, "b": 14.963, "c": 4.969}, "sites": [["Mg", "4c", 0, 0.0593, 0.25], ["Mg", "4c", 0, 0.7318, 0.25], ["Ga", "4c", 0, 0.3915, 0.25]]}}, "notes_on_the_results": {"notes": ["The crystal lies 74 meV per atom above another structure of this formula, a measured one (COD 1523635) in space group P-62c. That structure has a formation energy of −0.154 eV per atom and 19.7 Å³ per atom, and is listed with 18 atoms in its primitive cell. On its own mesh of k-points, that structure's gap is zero in r²SCAN.", "No moments survive from a start with parallel spins."]}, "run_times": {"relaxation_and_ground_state": ["The learned potential PET-MAD, first guess at the structure, which DFT may not use (6 atoms): 9 s on 4 vCPUs (AMD EPYC).", "r²SCAN single point, 4 runs (6 atoms): from 6 s (288 k-points, light settings) to 13 s (864 k-points) on 4 vCPUs (Intel Xeon), summing to 40 s.", "r²SCAN relaxation (6 atoms, 336 k-points, 5 steps): 13 s on 4 vCPUs (Intel Xeon).", "r²SCAN relaxation (6 atoms, 864 k-points, 9 steps): 11 s on 16 vCPUs (Intel Xeon).", "r²SCAN single point with band energies (6 atoms, 360 k-points, bands at 319 k-points): 7 s on 16 vCPUs (Intel Xeon).", "Together these used 8.9 vCPU-minutes."]}}